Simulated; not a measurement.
{"formula": "Rb3GaF6", "space_group": "P-1", "property": "spin–orbit splittings at the band edges", "method": {"name": "r²SCAN with spin–orbit coupling", "program": "dft", "known_error": "In our tests on 11 semiconductors with no atom heavier than tellurium, r²SCAN's split-off energies were typically 5% under the measured ones (in Carrier and Wei, arXiv:cond-mat/0403409), while its gaps are usually too narrow, and its spin splittings have had only one test against measurement (Sakano et al., arXiv:1205.3005)."}, "notes": ["The bands, and so the gap, were made self-consistent with spin–orbit coupling, with no atom moved.", "The crystal has an inversion, which with time reversal keeps every level twofold, so no band's spins are split.", "Coordinates of k are in the reciprocal axes of the conventional cell.", "The remaining notes are on the crystal's structure and ground state.", "The gap of a halide in r²SCAN is typically 25 to 35% too narrow, by our tests."], "values": {"r²SCAN_gap_without_the_coupling_eV": 6.83, "r²SCAN_gap_with_the_coupling_eV": 6.83, "valence_top_at": "zone-boundary point k = (0, 0, 0.5)", "conduction_bottom_at": "Γ", "valence_spin_splitting_meV": 0, "valence_spin_splitting_coefficient_α_eV_Å": 0, "conduction_spin_splitting_meV": 0, "conduction_spin_splitting_coefficient_α_eV_Å": 0}, "structure": {"cell": {"a": 6.233, "b": 6.241, "c": 6.442, "alpha": 61.43, "beta": 89.93, "gamma": 59.91}, "sites": [["Rb", "1a", 0, 0, 0], ["Rb", "2i", 0.2446, 0.5047, 0.7362], ["Ga", "1f", 0.5, 0, 0.5], ["F", "2i", 0.235, 0.0141, 0.6504], ["F", "2i", 0.3258, 0.4169, 0.3401], ["F", "2i", 0.3086, 0.0663, 0.2209]], "relaxed_in": "r²SCAN", "starting_structure": "a calculated one from the Alexandria database"}, "ground_state": {"method": "r²SCAN", "program": "dft", "energy_above_hull_meV_per_atom": 8, "magnetic_order": "none"}, "notes_on_the_results": {"notes": ["Without the coupling, neither edge is a threefold level that lies clear of the other bands, so no split-off energy is given.", "The remaining notes are on the crystal's structure and ground state.", "The crystal lies 8 meV per atom above another structure of this formula, one built by analogy with a form of Rb₂KGaF₆, in space group I4/m."]}, "run_times": {"this_property": ["r²SCAN+SOC single point with band energies (10 atoms, 60 k-points, with a search for the band edges over many further k-points): 12 s on 16 vCPUs (AMD EPYC)."]}}